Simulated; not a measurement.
{"formula": "Sr2MgNi4Ge3", "space_group": "P-4m2", "property": "electric field gradients and quadrupole couplings", "method": {"name": "r²SCAN", "program": "our DFT code", "known_error": "In our tests on 74 crystals, 83 quadrupole couplings of various elements lay typically 10% from the measured ones, and within 25% four times in five, though small ones can be far off."}, "notes": ["The gradients are for atoms at rest. Vzz is the tensor's principal value of largest size. A coupling is the size of eQVzz/h, for the isotope's tabulated quadrupole moment Q (Stone, IAEA, INDC(NDS)-0833, 2021). A site's number counts its element's sites in the structure's order."], "caution": "Some of these results are doubtful; see the notes after them.", "structure": {"cell": {"a": 4.201, "c": 10.024}, "sites": [["Sr", "2g", 0, 0.5, 0.2583], ["Mg", "1a", 0, 0, 0], ["Ni", "1c", 0.5, 0.5, 0.5], ["Ni", "1d", 0, 0, 0.5], ["Ni", "2g", 0, 0.5, 0.8605], ["Ge", "1b", 0.5, 0.5, 0], ["Ge", "2g", 0, 0.5, 0.6162]], "relaxed_in": "r²SCAN", "starting_structure": "a calculated one from the Alexandria database"}, "values": {"sites": {"Sr": {"Vzz_1e21_V_per_m2": 2.13, "asymmetry": 0.53, "isotope": "87Sr", "quadrupole_coupling_size_MHz": 15.7, "highest_NQR_line_MHz": 2.55}, "Mg": {"Vzz_1e21_V_per_m2": 0.74, "asymmetry": 0.0, "Vzz_axis": "along c", "isotope": "25Mg", "quadrupole_coupling_size_MHz": 3.57, "highest_NQR_line_MHz": 1.07}, "Ni1": {"Vzz_1e21_V_per_m2": 0.7, "asymmetry": 0.0, "isotope": "61Ni", "quadrupole_coupling_size_MHz": 2.73, "highest_NQR_line_MHz": 1.37}, "Ni2": {"Vzz_1e21_V_per_m2": 0.99, "asymmetry": 0.0, "isotope": "61Ni", "quadrupole_coupling_size_MHz": 3.89, "highest_NQR_line_MHz": 1.95}, "Ni3": {"Vzz_1e21_V_per_m2": 3.48, "asymmetry": 0.55, "isotope": "61Ni", "quadrupole_coupling_size_MHz": 13.6, "highest_NQR_line_MHz": 7.14}, "Ge1": {"Vzz_1e21_V_per_m2": -3.5, "asymmetry": 0.0, "isotope": "73Ge", "quadrupole_coupling_size_MHz": 16.6, "highest_NQR_line_MHz": 2.77}, "Ge2": {"Vzz_1e21_V_per_m2": -0.2, "asymmetry": 0.31, "isotope": "73Ge", "quadrupole_coupling_size_MHz": 0.931, "highest_NQR_line_MHz": 0.154}}}, "ground_state": {"method": "r²SCAN", "program": "our DFT code", "energy_above_hull_meV_per_atom": 86, "magnetic_order": "none"}, "notes_on_the_results": {"notes": ["The gradient at Ni1, Ni2 and Ni3 is less sure than the known error says. In our repeats of gradients over 0.3 × 10²¹ V/m² that passed our other checks, our DFT code's and VASP's sizes differed by over a quarter at 17 of 48 sites of Ni and 12 of 44 of Ir, against 4% of all others.", "At Sr, Ni1, Ni2, Ni3, Ge1 and Ge2, a coarser mesh of k-points may change the gradient by up to a quarter, or by 0.04 × 10²¹ V/m² where it is small."]}, "run_times": {"this_property": ["Our DFT code, r²SCAN single point with electric field gradients (10 atoms, 2,250 k-points): 42 s on 16 vCPUs (AMD EPYC).", "Our DFT code, r²SCAN single point with electric field gradients (10 atoms, 1,024 k-points): 73 s on 4 vCPUs (AMD EPYC).", "Together these used 16 vCPU-minutes."]}}